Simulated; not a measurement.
{"formula": "CaSc3Fe", "space_group": "Pm-3m", "property": "electric field gradients and quadrupole couplings", "method": {"name": "r²SCAN", "program": "dft", "known_error": "In our tests on 74 crystals, none a known magnet or with a U, 83 quadrupole couplings lay typically 10% from the measured ones, but small ones can be far off, and in four salts with nearly degenerate d orbitals Fe's Mössbauer splittings were mostly 1.6 to 3 times too large."}, "notes": ["The gradients are for atoms at rest. Vzz is the tensor's principal value of largest size. A coupling is the size of eQVzz/h, for the isotope's tabulated quadrupole moment Q (Stone, IAEA, INDC(NDS)-0833, 2021).", "The gradients are those of the magnetic state, whose order, uneven filling of the orbitals or slight distortion can give a site a gradient or an asymmetry that the structure's symmetry forbids. Where it makes a site's atoms differ, the largest is given. An NQR line leaves out the hyperfine field of that order, which would split it.", "The remaining notes are on the crystal's structure and ground state.", "r²SCAN puts the magnetic metals Cr, Fe and Co too low in energy beside many of their compounds, so one that has been made can seem unstable, most of all where that element is among its competing phases.", "r²SCAN can give a metal moments that are too large, or that the real one lacks, and can choose the wrong order."], "values": {"sites": {"Ca": {"Vzz_1e21_V_per_m2": 0.0}, "Sc": {"Vzz_1e21_V_per_m2": -5.29, "asymmetry": 0.0, "Vzz_axis": "along ⟨100⟩ (towards a neighbouring Fe)", "isotope": "45Sc", "quadrupole_coupling_size_MHz": 28.2, "highest_NQR_line_MHz": 6.03}, "Fe": {"Vzz_1e21_V_per_m2": 0.0}}}, "structure": {"cell": {"a": 5.001}, "sites": [["Ca", "1a", 0, 0, 0], ["Sc", "3c", 0, 0.5, 0.5], ["Fe", "1b", 0.5, 0.5, 0.5]], "relaxed_in": "r²SCAN", "starting_structure": "a calculated one from the Alexandria database"}, "ground_state": {"method": "r²SCAN", "program": "dft", "energy_above_hull_meV_per_atom": 179, "magnetic_order": "ferrimagnetic"}, "notes_on_the_results": {"notes": ["Among the atoms of Sc, Vzz lies along 3 different directions."]}, "run_times": {"this_property": ["r²SCAN single point with electric field gradients, 2 runs (5 atoms, spin-polarised): 74 s (1,458 k-points) and 2.2 min (3,456 k-points) on 4 vCPUs (Intel Xeon)."]}}